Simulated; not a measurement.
{"formula": "Gd2NpN4", "space_group": "Pbam", "property": "band gap", "method": {"name": "HSE06, without phonons or spin–orbit coupling", "program": "dft", "known_error": "We have no test on such magnets, and in our tests on four magnetic dioxides of actinides HSE06 missed the measured gap by 0.3 eV on average."}, "notes": ["Whether the gap is direct is judged in the zone of the magnetic cell, which is twice as large as the crystal's primitive cell and folds its bands.", "Spin–orbit coupling, which is left out, splits a partly filled f shell, and may change this gap markedly.", "The remaining notes are on the crystal's structure and ground state.", "A partly filled 5f shell has several states in r²SCAN, and a calculation can end in one that is up to 0.1 eV per atom above the lowest, with another gap and another ranking of the magnetic orders.", "The ground state's moments on neptunium are the spins alone, without the orbital moments that spin–orbit coupling brings. The real moments on neptunium, and their order, may be quite different, or they may vanish.", "r²SCAN puts the filled 5f levels of neptunium too high and the empty ones too low, so the real gap may be much wider than r²SCAN's.", "r²SCAN can choose the wrong magnetic order, or give one to a crystal that really has none."], "caution": "The crystal's structure or ground state is in some doubt; see the notes after the results.", "structure": {"cell": {"a": 5.86, "b": 9.719, "c": 3.54}, "sites": [["Gd", "4g", 0.0676, 0.3222, 0], ["Np", "2b", 0, 0, 0.5], ["N", "4g", 0.2285, 0.0467, 0], ["N", "4h", 0.1384, 0.809, 0.5]], "relaxed_in": "r²SCAN", "starting_structure": "a guess, made by putting other elements into another crystal's structure, and relaxing or resizing it with learned potentials"}, "values": {"band_gap_eV": 2.19, "gap_type": "indirect", "least_direct_gap_eV": 2.62, "band_gap_with_spin_orbit_eV": null}, "ground_state": {"method": "r²SCAN", "program": "dft", "energy_above_hull_meV_per_atom": 0, "band_gap_eV": 1.04, "band_gap_with_spin_orbit_eV": 0.79, "magnetic_order": "antiferromagnetic"}, "notes_on_the_results": {"notes": ["HSE06 with spin–orbit coupling isn't set up here for magnets. The change that the coupling makes in r²SCAN would leave a gap of 1.95 eV, but what it does to this partly filled shell there needn't hold in HSE06.", "The remaining notes are on the crystal's structure and ground state.", "The ground state's band edges weren't searched for again with spin–orbit coupling, so its gap with that may be too wide."]}, "run_times": {"this_property": ["HSE06 single point with band energies, 2 runs (28 atoms, 24 k-points, bands at 5 k-points, spin-polarised): 17 to 18 min each on 16 vCPUs (Intel Xeon).", "PBEsol+U single point, 2 runs (28 atoms, 8 k-points, spin-polarised): 58 to 67 s each on 4 vCPUs (Intel Xeon).", "PBEsol+U search for the lowest filling of the orbitals (28 atoms, 8 k-points, spin-polarised, light settings): 4.9 min on 4 vCPUs (Intel Xeon).", "Together these used 9.8 vCPU-hours."]}}